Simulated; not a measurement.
{"formula": "Co4Ga3Al", "space_group": "P4/mmm", "property": "vacancy", "of": {"defect": "Ga vacancy", "site": ["Ga", "1c", 0.5, 0.5, 0], "ends_as": "Co on Ga's site beside a vacancy of Co", "charge": 0}, "method": {"name": "r²SCAN supercell, relaxed in a fixed cell", "program": "dft", "known_error": "In 25 pure metals the vacancy's energy was 0.3 eV from the measured one on average and up to 1.1 eV off; no alloy or metallic compound was checked, and of magnetic compounds only two oxides, whose O vacancies were 0.3 and 0.9 eV too high."}, "notes": ["It is in an antiferromagnetic supercell of 96 atoms that repeats every 10.4 Å.", "In the compound the chemical potential of Ga is at most its element's, and wherever it is lower, the vacancy costs less by as much.", "An element's sites are numbered in the order in which the structure lists them.", "The remaining notes are on the crystal's structure and ground state.", "r²SCAN can give a metal moments that are too large, or that the real one lacks, and can choose the wrong order."], "structure": {"cell": {"a": 2.872, "c": 11.195}, "sites": [["Co", "2g", 0, 0, 0.1257], ["Co", "2g", 0, 0, 0.3747], ["Ga", "1c", 0.5, 0.5, 0], ["Ga", "2h", 0.5, 0.5, 0.2513], ["Al", "1d", 0.5, 0.5, 0.5]], "relaxed_in": "r²SCAN", "starting_structure": "a calculated one from the Alexandria database"}, "values": {"formation_energy_with_its_atom_put_in_its_element_eV": 1.19, "the_same_with_no_atom_moved_eV": 2.54, "element_as": "α-Ga (space group Cmce)", "change_of_net_moment_muB": 2.7}, "ground_state": {"method": "r²SCAN", "program": "dft", "energy_above_hull_meV_per_atom": 0, "magnetic_order": "antiferromagnetic"}, "notes_on_the_results": {"notes": ["Of the sites that DFT relaxed, the cheapest is Ga1.", "Relaxing moves the nearest atoms: 8 Co by between 2.38 Å inwards and 0.01 Å outwards; 6 Ga by 0.05 Å inwards on average. One Co atom moves into the empty site and leaves its own, so the defect is an antisite beside a vacancy of Co. The distances that shorten by 0.4 Å or more, to under 3.6 Å, are 2 Co–Co from 2.87 to 2.42 Å, 3 Co–Co from 4.03 to 2.49 Å, 1 Co–Co from 4.94 to 2.54 Å and 3 Co–Ga from 4.73 to 2.87 Å.", "A learned potential (PET-OMat) gave DFT its first guesses. It also pushed the atoms around this vacancy to look for other minima, and the lowest that it reached in that way led DFT to the form that counts. Such a search can miss a still lower one. Also relaxed: Ga2 from a pushed guess, 0.51 eV higher (its largest move is Co's 2.38 Å and its shortest new contact is Co–Co at 2.41 Å); Ga1 from its first guess, 1.16 eV higher (its largest move is Ga's 0.08 Å); Ga2 from its first guess, 1.33 eV higher (its largest move is Ga's 0.09 Å). That comparison is only on the relaxation's coarser k-points."]}, "run_times": {"this_property": ["The learned potential PET-OMat, relaxations of a supercell with a vacancy (95 atoms, 2 defect positions): 45 s on 16 vCPUs (AMD EPYC).", "r²SCAN relaxation in a fixed cell, 5 runs (18 k-points, spin-polarised): from 4.6 min (96 atoms, 4 steps) to 14 min (95 atoms, 5 steps) on 16 vCPUs (Intel Xeon), summing to 44 min.", "r²SCAN single point, 3 runs (spin-polarised): from 2.0 min (8 atoms, 1,800 k-points) to 8.8 min (95 atoms, 18 k-points) on 16 vCPUs (Intel Xeon), summing to 17 min.", "r²SCAN single point (8 atoms, 216 k-points, spin-polarised): 35 s on 4 vCPUs (Intel Xeon).", "r²SCAN single point (95 atoms, 150 k-points, spin-polarised): 37 min on 32 vCPUs (Intel Xeon).", "Together these used 36 vCPU-hours.", "Its runs, timed or not, include those on the perfect crystal, but not any shared ones behind its element's energy."]}}